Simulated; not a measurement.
{"formula": "Gd3Co11B4", "space_group": "P6/mmm", "property": "plasma frequency and Fermi velocity", "method": {"name": "r²SCAN", "program": "The DFT code and BoltzTraP2 26.3.1", "known_error": "In our tests on 28 metals, its plasma frequencies missed the measured ones by 13% in the median and were mostly too high, most of all in the magnets Fe and FeSn, at 1.7 and 2.6 times the measured."}, "notes": ["BoltzTraP2 interpolated the bands from 560 irreducible k-points. The sums over the Fermi surface are at 300 K, without spin–orbit coupling. The plasma frequency is Drude's, unscreened. All electrons are taken to have one mean free path λ, which isn't calculated. Correlations that make electrons heavier are left out.", "These are the figures of the magnetic order that is given, and can change much with that order.", "The remaining notes are on the crystal's structure and ground state.", "r²SCAN puts the magnetic metals Cr, Fe and Co too low in energy beside many of their compounds, so one that has been made can seem unstable, most of all where that element is among its competing phases.", "r²SCAN can give a metal moments that are too large, or that the real one lacks, and can choose the wrong order."], "caution": "The crystal's structure or ground state is in some doubt; see the notes after the results.", "values": {"plasma_frequency_eV": 2.4, "rms_fermi_velocity_1e5_m_per_s": 2.15, "resistivity_times_mean_free_path_1e-16_ohm_m2": 23.6, "lowest_plasma_frequency_eV": 2.06, "highest_plasma_frequency_eV": 2.97, "resistivity_times_mean_free_path_along_best_axis_1e-16_ohm_m2": 23.2, "resistivity_times_mean_free_path_along_worst_axis_1e-16_ohm_m2": 23.8, "spin_polarisation_of_current_percent": -50}, "structure": {"cell": {"a": 5.059, "c": 9.677}, "sites": [["Gd", "1a", 0, 0, 0], ["Gd", "2e", 0, 0, 0.3442], ["Co", "2c", "1/3", "2/3", 0], ["Co", "3g", 0.5, 0, 0.5], ["Co", "6i", 0.5, 0, 0.2], ["B", "4h", "1/3", "2/3", 0.3524]], "relaxed_in": "r²SCAN", "starting_structure": "a calculated one from the Materials Project"}, "ground_state": {"method": "r²SCAN", "program": "dft", "energy_above_hull_meV_per_atom": 35, "magnetic_order": "ferrimagnetic", "kind_of_order_is_decided_in_this_method": false}, "notes_on_the_results": {"notes": ["The plasma frequency is 2.06 eV in the ab plane and 2.97 along c, with a root mean square of 2.40.", "The resistivity times λ is 23.8 × 10⁻¹⁶ Ω m² in the ab plane and 23.2 along c, with a harmonic mean of 23.6.", "The mean plasma frequency is 1.20 eV for the majority spin and 2.09 eV for the minority spin, which add in squares. In these sums the two spins have 0.43 and 0.14 states per eV and atom, with root-mean-square velocities of 1.23 and 3.74 × 10⁵ m/s. With one relaxation time, the current's spin polarisation is 50%, in favour of the minority spin.", "The remaining notes are on the crystal's structure and ground state.", "The magnetic order is undecided, since the lowest states are too close to rank with confidence."]}, "run_times": {"this_property": ["r²SCAN single point with band energies, 11 runs (18 atoms, 600 k-points, spin-polarised): from 20 s (bands at 36 k-points) to 65 s (bands at 222 k-points) on 16 vCPUs (AMD EPYC), summing to 8.4 min.", "BoltzTraP2, band interpolation and Boltzmann transport, 4 runs (18 atoms): from 5 s (18 bands, 36 irreducible k-points) to 9 s (19 bands, 560 irreducible k-points) on 4 vCPUs (AMD EPYC), summing to 25 s.", "Together these used 2.3 vCPU-hours."]}}